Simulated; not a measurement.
{"formula": "SrMg9In3", "space_group": "C2/m", "property": "plasma frequency and Fermi velocity", "method": {"name": "r²SCAN", "program": "The DFT code and BoltzTraP2 26.3.1", "known_error": "In our tests on 28 metals, its plasma frequencies missed the measured ones by 13% in the median and were mostly too high, most of all in the magnets Fe and FeSn, at 1.7 and 2.6 times the measured."}, "notes": ["BoltzTraP2 interpolated the bands from 11184 irreducible k-points. The sums over the Fermi surface are at 300 K, without spin–orbit coupling. The plasma frequency is Drude's, unscreened. All electrons are taken to have one mean free path λ, which isn't calculated. Correlations that make electrons heavier are left out."], "structure": {"cell": {"a": 6.024, "b": 14.504, "c": 7.87, "beta": 112.37}, "sites": [["Sr", "2a", 0, 0, 0], ["Mg", "2c", 0, 0, 0.5], ["Mg", "8j", 0.1088, 0.391, 0.2166], ["Mg", "8j", 0.1721, 0.178, 0.3554], ["In", "2d", 0, 0.5, 0.5], ["In", "4e", 0.25, 0.25, 0]], "relaxed_in": "r²SCAN", "starting_structure": "a calculated one from the Alexandria database"}, "values": {"plasma_frequency_eV": 4.82, "rms_fermi_velocity_1e5_m_per_s": 7.86, "resistivity_times_mean_free_path_1e-16_ohm_m2": 18.0, "lowest_plasma_frequency_eV": 4.11, "highest_plasma_frequency_eV": 5.96, "resistivity_times_mean_free_path_along_best_axis_1e-16_ohm_m2": 13.3, "resistivity_times_mean_free_path_along_worst_axis_1e-16_ohm_m2": 22.3}, "ground_state": {"method": "r²SCAN", "program": "dft", "energy_above_hull_meV_per_atom": 32, "magnetic_order": "none"}, "notes_on_the_results": {"notes": ["The plasma frequency is 5.96 eV along a, 4.16 normal to the ab plane and 4.11 along b, with a root mean square of 4.82. On their own k-mesh, these sums have 0.35 states per eV and atom at the Fermi level.", "The resistivity times λ is 13.3 × 10⁻¹⁶ Ω m² along a, 21.5 normal to the ab plane and 22.3 along b, with a harmonic mean of 18.0."]}, "run_times": {"this_property": ["r²SCAN single point with band energies, 16 runs (13 atoms, 192 k-points): from 15 s (bands at 77 k-points) to 2.1 min (bands at 1,525 k-points) on 16 vCPUs, summing to 14 min.", "BoltzTraP2, band interpolation and Boltzmann transport, 4 runs (13 atoms, 7 bands): from 4 s (77 irreducible k-points) to 15 s (1,525 irreducible k-points) on 4 vCPUs (AMD EPYC), summing to 33 s.", "BoltzTraP2, band interpolation and Boltzmann transport, 2 runs (13 atoms, 7 bands): 53 s (4,289 irreducible k-points) and 7.7 min (11,184 irreducible k-points) on 32 vCPUs (AMD EPYC).", "Together these used 8.3 vCPU-hours."]}}